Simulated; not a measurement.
{"formula": "CuSeO3", "space_group": "P2_1/c", "property": "magnetic ground state among collinear orders", "method": {"name": "r²SCAN+U (U = 3 eV on Cu)", "program": "dft", "known_error": "It can choose the wrong order, or give one to a crystal that really has none, and on three antiferromagnets of divalent Cu in our tests, r²SCAN with a U made the strongest coupling 1.3 to 1.9 times the measured one. Its competing phases and elements may have used any of our builds. Put on one zero, their energies agreed within 0.13 meV per atom in nine of ten, but about one magnetic run in fifty ended in another state."}, "notes": ["The moments are spins alone, and a site's is that within a sphere whose radius is about 0.4 of its atom's shortest bond.", "A label such as Cu1 counts that element's sites, in the structure's order.", "In our tests on ten oxides and oxychlorides of divalent Cu, the gap in r²SCAN with a U missed measured ones by 0.4 eV on average, and was from 1.0 too narrow to 0.4 too wide."], "caution": "Some of these results are doubtful; see the notes after them.", "values": {"magnetic_order": "antiferromagnetic", "kind_of_order_is_decided_in_this_method": true, "net_moment_μB_per_formula_unit": 0.0, "site_moments_μB": {"Cu1": [0.72, -0.72], "Cu2": [0.73, -0.73], "O1": [0.06, -0.06], "O2": [0.07, -0.07], "O3": [0.09, -0.09], "O4": [0.05, -0.05], "O5": [0.04, -0.04]}, "list_of_orders": [{"order": "the ground state's order (spins opposed in all of the Cu2–Cu2 pairs at 3.02 Å, none of the Cu1–Cu2 pairs at 3.18 Å, none at 3.44 Å, none of the Cu1–Cu1 pairs at 3.47 Å and none of the Cu1–Cu2 pairs at 4.21 Å)", "energy_meV_per_magnetic_atom": -6.6}, {"order": "spins opposed in all of the Cu2–Cu2 pairs at 3.02 Å, half of the Cu1–Cu2 pairs at 3.18 Å, half at 3.44 Å, all of the Cu1–Cu1 pairs at 3.47 Å and half of the Cu1–Cu2 pairs at 4.21 Å", "energy_meV_per_magnetic_atom": -5.5}, {"order": "spins opposed in all of the Cu2–Cu2 pairs at 3.02 Å, half of the Cu1–Cu2 pairs at 3.18 Å, half at 3.44 Å, none of the Cu1–Cu1 pairs at 3.47 Å and half of the Cu1–Cu2 pairs at 4.21 Å", "energy_meV_per_magnetic_atom": -5.2}, {"order": "spins opposed in all of the Cu2–Cu2 pairs at 3.02 Å, none of the Cu1–Cu2 pairs at 3.18 Å, all at 3.44 Å, all of the Cu1–Cu1 pairs at 3.47 Å and all of the Cu1–Cu2 pairs at 4.21 Å", "energy_meV_per_magnetic_atom": -4.6}, {"order": "parallel spins", "energy_meV_per_magnetic_atom": 0}]}, "measured": ["The measured magnetic order is antiferromagnetic, in a non-collinear pattern, at 1.5 K, by neutron diffraction, on a powder and a single crystal (Cvitanić et al., arXiv:1801.01431, 2018).", "The measured ordered moment of its Cu atoms is 0.73 μB, the larger of two copper sites' moments, at 1.5 K, by neutron diffraction, on a powder and a single crystal (Cvitanić et al., arXiv:1801.01431, 2018).", "A real order can be non-collinear, or repeat over a longer distance than any of the few arrangements that are calculated.", "An ordered moment that is measured by neutrons includes the orbital part, and in an antiferromagnet is lowered by zero-point fluctuations of the spins, while a calculated one is the spin within a sphere.", "Measured on CuSeO3 (Pnma): saturation moment per atom 0.16 μB (powder, SQUID magnetometry in 1 T)."], "structure": {"cell": {"a": 7.72, "b": 8.284, "c": 10.599, "beta": 127.28}, "sites": [["Cu", "4e", 0.0545, 0.2051, 0.0283], ["Cu", "4e", 0.2982, 0.1004, 0.8842], ["Se", "4e", 0.1462, 0.0305, 0.3297], ["Se", "4e", 0.4068, 0.6359, 0.2088], ["O", "4e", 0.0285, 0.565, 0.3693], ["O", "4e", 0.0387, 0.0623, 0.6573], ["O", "4e", 0.1616, 0.2186, 0.4102], ["O", "4e", 0.2516, 0.6988, 0.6599], ["O", "4e", 0.3526, 0.2204, 0.2307], ["O", "4e", 0.4597, 0.5823, 0.3877]], "relaxed_in": "r²SCAN+U (U = 3 eV on Cu)", "starting_structure": "a measured one from the Crystallography Open Database"}, "ground_state": {"method": "r²SCAN+U", "program": "dft", "energy_above_hull_meV_per_atom": 0}, "notes_on_the_results": {"notes": ["By their coarse meshes of k-points, the list's energies can be several meV off.", "Spins are opposed in all of the Cu2–Cu2 pairs at 3.04 Å and in none of the Cu1–Cu2 pairs at 3.18 Å. The pairs that O bridges at over 140° are Cu–O–Cu at 4.21 Å (150°), all parallel.", "This is the lowest state found from 54 collinear starts. The list's distances and energies, per Cu, are from rougher runs with fewer k-points, on the structure relaxed from parallel spins. With the two compared states relaxed and with the full k-points, this state lies 7.0 meV per Cu below parallel spins. The list leaves out further states, from −5.2 up.", "The electrons with a U may settle in several states, and this is the lowest that a search found in this cell."]}}